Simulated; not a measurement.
{"formula": "Ni5SnAs", "space_group": "P4/mmm", "property": "orbital make-up of the electronic states", "method": {"name": "r²SCAN, with Löwdin's projections of the states", "program": "our DFT code", "known_error": "In our tests on 61 crystals, our DFT code and VASP agreed within 0.05 eV on a centre and 1 point on a share nine times in ten, but another choice of orbitals often changes a share by 10 to 60% of itself, and typically moves a centre by 0.1 eV, or by 0.3 for an early metal's d and 0.7 for a metal's p."}, "notes": ["Our DFT code projects the states on free atoms' orbitals, made orthogonal by Löwdin's method, and our own script averages over energy, so counts and shares are approximate.", "A shell's centre is the mean energy of the middle 80% of its filled states, over all its element's atoms, and its marks are the means around their 10% and 90% points. Its count includes its share of the bonds, so a formally empty shell has one too.", "Energies are from the Fermi level, and states are counted down to −12 eV, or −17 for Sn 5s, Sn 5p, As 4s and As 4p. A shell may have gaps between its marks, so its centre is a mean and needn't be a level. Weight in a distant band can pull a mark far out, and the centre too.", "Densities of states are of both spins, and are converged to about 5%, except beside narrow peaks and in dips. Those at the Fermi level are averaged over about 0.1 eV, so beside a steep edge they take in its tail.", "The rest of the states lies in shells that aren't named, such as most elements' outer s, or in no orbital, as between the atoms. Most metals' empty p shells aren't projected on, so their neighbours' counts and shares take in part of that weight.", "These states are calculated without spin–orbit coupling, which would split Sn 5p."], "structure": {"cell": {"a": 3.742, "c": 6.395}, "sites": [["Ni", "1a", 0, 0, 0], ["Ni", "4i", 0, 0.5, 0.2845], ["Sn", "1c", 0.5, 0.5, 0], ["As", "1b", 0, 0, 0.5]], "relaxed_in": "r²SCAN", "starting_structure": "a calculated one from the Open Quantum Materials Database"}, "values": {"filled_shells": {"Ni 3d": {"electrons_per_atom": 8.9, "centre_eV": -2.11, "lower_mark_eV": -3.9, "upper_mark_eV": -1.0}, "Sn 5s": {"electrons_per_atom": 1.4, "centre_eV": -9.02, "lower_mark_eV": -10.6, "upper_mark_eV": -4.4}, "Sn 5p": {"electrons_per_atom": 3.1, "centre_eV": -4.62, "lower_mark_eV": -7.2, "upper_mark_eV": -2.0}, "As 4s": {"electrons_per_atom": 1.6, "centre_eV": -13.04, "lower_mark_eV": -13.8, "upper_mark_eV": -8.6}, "As 4p": {"electrons_per_atom": 3.9, "centre_eV": -5.45, "lower_mark_eV": -7.0, "upper_mark_eV": -2.3}}, "states_at_the_fermi_level_per_eV_per_atom": 0.7, "mean_states_per_eV_per_atom_in_ranges_from_the_fermi_level": {"−1.5 to 0 eV": 1.39, "−0.3 to 0 eV": 0.4, "0 to 0.3 eV": 0.74, "0 to 1.5 eV": 0.47}, "shares_at_the_fermi_level_percent": {"Ni 3d": 75, "Sn 5p": 10, "As 4p": 7, "As 4s": 1, "Sn 5s": 1, "the rest": 7}, "states_at_the_fermi_level_per_eV_per_atom_of_its_element": {"Ni 3d": 0.74, "Sn 5s": 0.028, "Sn 5p": 0.47, "As 4s": 0.061, "As 4p": 0.35}}, "ground_state": {"method": "r²SCAN", "program": "our DFT code", "energy_above_hull_meV_per_atom": 0, "magnetic_order": "none"}, "notes_on_the_results": {"notes": ["Within 1.5 eV of the Fermi level the density of states, per eV and atom and averaged over about 0.1 eV, is highest (3.81) at −1.45 eV. It stays above half of that from −1.93 to −1.18 eV, which reaches beyond those 1.5 eV. Within 1.5 eV of the Fermi level it is lowest (0.18) at −0.45 eV."]}, "run_times": {"this_property": ["Our DFT code, r²SCAN single point with density of states (7 atoms, 600 k-points, 3,564-point k-mesh for the density of states): 48 s on 4 vCPUs (AMD EPYC)."]}}